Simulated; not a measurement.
{"formula": "KLi2AgBr4", "space_group": "I-42m", "property": "relaxed structure and formation energy", "method": {"name": "r²SCAN+rVV10", "program": "dft"}, "notes": ["DFT took every step of the relaxation. No distortion of lower symmetry was looked for, except any that an order of spins or orbitals brings, so the crystal may be unstable against one.", "The hull is built from a list of measured and predicted phases of these elements, in the same method. Most of those were relaxed by a learned potential and then loosely by DFT, which in a few left the potential's cell as it was.", "In our tests the cohesive energies of 22 transition metals missed by 0.4 eV per atom on average, and a compound carries its elements' errors in proportion.", "The formation energy is relative to bcc K, bcc Li, fcc Ag and solid Br₂.", "Our list of phases has no other structure of this formula, so none was compared.", "r²SCAN+rVV10 puts Cu's and Ag's filled d levels too high, so such a compound's gap is typically 1 to 2 eV too narrow, and can close."], "caution": "Some of these results are doubtful; see the notes after them.", "values": {"formation_energy_eV_per_atom": -1.382, "energy_above_hull_meV_per_atom": 90, "cohesive_energy_eV_per_atom": 3.04, "band_gap_eV": 3.56, "gap_is_direct": true, "least_direct_gap_eV": 3.56, "density_g_per_cm3": 3.28, "volume_Å3_per_atom": 30.44, "magnetic_order": "none", "dimensions_of_bonding": 3, "is_polar": false, "nearest_neighbours_Å": {"Li–Br": 2.55, "Ag–Br": 2.7, "K–Br": 3.1}, "neighbours": {"K": "4 Br at 3.10 Å [KBr₄ tetrahedron]", "Li": "4 Br at 2.55 Å [LiBr₄ tetrahedron, angles 103 to 123°]", "Ag": "4 Br at 2.70 Å [AgBr₄ tetrahedron, angles 94 to 118°]", "Br": "2 Li at 2.55 Å, 1 Ag at 2.70 Å and 1 K at 3.10 Å"}, "lowest_mixture_of_other_formulas": [{"formula": "LiBr", "space_group": "Fm-3m", "share_of_atoms": 0.5, "formation_energy_eV_per_atom": -1.736, "structure_is_from": "the Materials Project"}, {"formula": "AgBr", "space_group": "Fm-3m", "share_of_atoms": 0.25, "formation_energy_eV_per_atom": -0.436, "structure_is_from": "the Materials Project"}, {"formula": "KBr", "space_group": "Fm-3m", "share_of_atoms": 0.25, "formation_energy_eV_per_atom": -1.979, "structure_is_from": "the Materials Project"}], "energy_above_that_mixture_meV_per_atom": 90, "lower_form_from_a_second_start": {"space_group": "I-42m", "cell": {"a": 7.141, "c": 8.479}, "sites": [["K", "2a", 0, 0, 0], ["Li", "4d", 0, 0.5, 0.25], ["Ag", "2b", 0, 0, 0.5], ["Br", "8i", 0.2199, 0.2199, 0.3224]]}}, "structure": {"cell": {"a": 6.306, "c": 12.249}, "sites": [["K", "2a", 0, 0, 0], ["Li", "4d", 0, 0.5, 0.25], ["Ag", "2b", 0, 0, 0.5], ["Br", "8i", 0.2203, 0.2203, 0.3493]], "relaxed_in": "r²SCAN+rVV10", "before_relaxation": {"source": "a calculated one from the Alexandria database", "space_group": "I-42m", "cell": {"a": 6.418, "c": 12.443}, "sites": [["K", "2a", 0, 0, 0], ["Li", "4d", 0, 0.5, 0.25], ["Ag", "2b", 0, 0, 0.5], ["Br", "8i", 0.2204, 0.2204, 0.3499]]}}, "notes_on_the_results": {"notes": ["Through its 4 Br, Li shares corners with 4 Li (Li–Br–Li 122°) and 4 Ag. Through its 4 Br, Ag shares corners with 8 Li. That count leaves out K.", "Started from a learned potential's guess instead, DFT relaxes the crystal into another form, with space group I-42m and 27.03 Å³ per atom, which is 21 meV per atom lower, and which the energy above the hull doesn't count.", "Neighbours in that form: K has 8 Br (4 at 3.20 and 4 at 3.52 Å) [distorted KBr₈ triangular dodecahedron]. Li has 4 Br at 2.62 Å [LiBr₄, with angles of 93 and 153°]. Ag has 4 Br at 2.68 Å [AgBr₄ tetrahedron]. Br has 2 Li at 2.62 Å, 1 Ag at 2.68 Å and 2 K at 3.20 and 3.52 Å.", "The other values and the later notes are of the crystal, and not of that form.", "No moments survive from a start with parallel spins.", "The band gap is direct, at Γ. The valence bands are as high at the zone-boundary point k = (0.5, 0.5, 0), to within 0.01 eV. Here k is in the reciprocal axes of the conventional cell."], "on_the_method": {"known_error": "On compounds with a large volume per atom in our tests, it missed measured formation enthalpies by 0.06 eV per atom and volumes by 1.7% on average. Its competing phases and elements may have used any of our builds. Put on one zero, their energies agreed within 0.13 meV per atom in nine of ten, but about one magnetic run in fifty ended in another state."}}, "run_times": {"relaxation_and_ground_state": ["The learned potential PET-MAD, first guess at the structure, which DFT may not use (8 atoms): 12 s on 4 vCPUs (Intel Xeon).", "r²SCAN+rVV10 single point, 4 runs (8 atoms): from 11 s (192 k-points) to 13 s (32 k-points, spin-polarised) on 4 vCPUs (Intel Xeon), summing to 48 s.", "r²SCAN+rVV10 relaxation, 3 runs (8 atoms): from 9 s (3×3×3 k-mesh, 4 steps) to 14 s (75 k-points, 6 steps) on 4 vCPUs (Intel Xeon), summing to 35 s.", "r²SCAN+rVV10 single point with band energies, 2 runs (8 atoms, 36 k-points): 8 s (bands at 14 k-points) and 18 s (bands at 50 k-points) on 4 vCPUs (Intel Xeon).", "Together these used 8.1 vCPU-minutes."]}}